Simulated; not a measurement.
{"formula": "Zn2SnSiAs4", "space_group": "I-4", "property": "electronic permittivity and Born charges", "method": {"name": "HSE06 perturbation theory, with the ions held, on the structure from r²SCAN", "program": "dft", "known_error": "In our tests of HSE06 on 19 crystals without moments, the electronic permittivity was typically 2% from the measured one, and at worst 35% too low."}, "notes": ["The indices and the reflectance, at normal incidence, hold well below the gap and above the vibrations, and the polarisability is by Clausius and Mossotti's relation. A single permittivity is a mean over directions, and the single index and the reflectance follow from the mean electronic permittivity. The principal indices are listed lowest first, and the birefringence is their spread.", "Tensors have x along a and y in the plane of a and b, and a Born tensor is that of the atom at its site's listed position, with a row for each direction of the field. An element's sites are numbered in the structure's order.", "The structure's stability wasn't tested in HSE06.", "The values leave out spin–orbit coupling."], "caution": "Some of these results are doubtful; see the notes after them.", "structure": {"cell": {"a": 5.731, "c": 11.359}, "sites": [["Zn", "2a", 0, 0, 0], ["Zn", "2c", 0, 0.5, 0.25], ["Sn", "2b", 0, 0, 0.5], ["Si", "2d", 0, 0.5, 0.75], ["As", "8g", 0.2298, 0.2454, 0.8672]], "relaxed_in": "r²SCAN", "starting_structure": "a calculated one from the Open Quantum Materials Database"}, "values": {"electronic_permittivity": 11.1, "refractive_index": 3.33, "principal_refractive_indices": [3.326, 3.326, 3.347], "birefringence": 0.021, "reflectance_below_the_gap": 0.29, "electronic_polarisability_Å3_per_formula_unit": 34.3, "electronic_permittivity_tensor": [[11.1, 0, 0], [0, 11.1, 0], [0, 0, 11.2]], "born_charges_e": [{"site": "Zn1", "mean": 1.87, "tensor": [[1.83, -0.11, 0], [0.11, 1.83, 0], [0, 0, 1.94]]}, {"site": "Zn2", "mean": 1.89, "tensor": [[2.07, 0.26, 0], [-0.26, 2.07, 0], [0, 0, 1.52]]}, {"site": "Sn", "mean": 2.31, "tensor": [[2.21, 0.15, 0], [-0.15, 2.21, 0], [0, 0, 2.5]]}, {"site": "Si", "mean": 1.8, "tensor": [[1.77, -0.54, 0], [0.54, 1.77, 0], [0, 0, 1.85]]}, {"site": "As", "mean": -1.97, "tensor": [[-2.03, 0.22, 0.01], [0.1, -1.92, 0.2], [0.19, 0.25, -1.95]]}]}, "ground_state": {"method": "r²SCAN", "program": "dft", "energy_above_hull_meV_per_atom": 7, "magnetic_order": "none"}, "notes_on_the_results": {"notes": ["Where the gap without exact exchange is narrow or closed, as it is here, HSE06's electronic permittivity can be far off.", "The remaining notes are on the crystal's structure and ground state.", "At its size, the gap in r²SCAN is typically 20 to 40% too narrow, by our tests, and can be under half the real one."]}, "run_times": {"this_property": ["HSE06 single point (8 atoms, 4×4×4 k-mesh): 49 s on 16 vCPUs (AMD EPYC).", "HSE06 DFPT permittivity and Born charges with their ground state (8 atoms, 4×4×4 k-mesh, 6×6×6 k-mesh for the field's response in a reduced basis, 3×3×3 k-mesh for the exact exchange in that response): 28 min on 32 vCPUs (Intel Xeon).", "Together these used 15 vCPU-hours."]}}